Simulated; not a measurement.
{"what": "The passage of one Pd atom through monolayer 1T-HfS₂ with no defect.", "series": ["Metals through monolayer 1T-HfS₂ with no defect (the metal changes)", "Pd through openings in monolayer 1T-HfS₂ (the opening changes)", "Pd through sheets with no defect (the sheet changes)"], "method": "Plane-wave PAW DFT in our DFT code, with a smooth cutoff about 390 eV, Gaussian smearing of 0.01 eV, a dipole correction and a search for lower electronic states at each minimum and top. Structures, and every value that names no other method, are from r²SCAN+rVV10 on Γ alone, at its own lattice constant. The values of HSE06+rVV10, rev-vdW-DF2, RPBE are single points at those structures, and not their own minima or saddles. HSE06's rVV10 has our DFT code's own fitted damping. RPBE has no dispersion. Each value under energies includes the change that r²SCAN+rVV10 gave on a Γ-centred 3×3 k-mesh. The periodic cell is neutral, with one guest, and the sheet free-standing, with no substrate, metal film or field. Energies are static, with no zero-point or thermal terms, and with collinear spin and no spin–orbit coupling.", "search": "The learned potential PET-MAD-S 1.6 proposed the structures: it dropped the atom on up to ten spots of each face (or of one, where they're alike) and put it at 16 random places in the sheet, all within 2.4 Å of the cell's middle, and relaxed 11 ways through, of which 1 had its minima relaxed in DFT. The minima and tops given here were then relaxed in r²SCAN+rVV10, with every atom free and the cell fixed, the tops by a climbing elastic band. The atom was also dropped on any of the usual sites that those lacked in r²SCAN+rVV10 itself. The path is the lowest over all those hops, which may be joined through copies by symmetry. Hops that looked far lower than the highest weren't climbed. No path was tried on which the atom stays behind in place of one of the sheet's, so a lower route may exist.", "lab_check": "The barriers are unchecked, as we found no measured one for a metal's passage through a known opening. Against related measurements, mostly on supported sheets or bulk crystals, r²SCAN+rVV10 missed two of our marks. Taking a top under the free atom's energy plus 0.3 eV as passable, it gave 4 of 5 reported outcomes (3 of them inferred with DFT's help), but not the only one that was blocked, Au at bilayer silica. For K on graphene it gave a binding 46% (0.46 eV) stronger, and a height just over 7% lower, than those on graphite, against marks of 25% and 7%. It met our marks on 6 bond lengths in graphene's holes (1.2% off on average; 4 are EXAFS fits of N-doped carbon powders) and on adatoms' sites and magnetism (5 of 6 right, but not Co's site).", "known_errors": "The search can miss a lower path or minimum. A second one, with other random starts and twice the effort, moved 5 of 58 random cases' barriers by over 0.1 eV: one down by 0.4 eV (53%), and four up by 8 to 14%. Another learned potential led DFT to a barrier over 0.1 eV lower in 2 of 27 (by 4 to 5%), and to such a deeper minimum in 1 of 28 (by 7% of its binding). Cells about twice as large moved 10 barriers by 0.05 eV on average (1.5% of their mean, but 45% of the smallest), and their binding energies by up to 7%, though the cases that depend most on the k-mesh weren't among them. In 4 cases VASP, on the same structures, differed by up to 0.02 eV in the barrier (at most 8%) and up to 0.13 eV in the binding energy (29% of that one).", "definitions": "A minimum counts if the guest has pulled none of the sheet's atoms from its place, or else only where no other was found. A landing is the lowest such one that an atom dropped from that side relaxed into, which can lie within the sheet, or at which the proposed paths stopped at over 1.9 Å from the middle on that side, if the way from there has the same top. A barrier is the path's top over that landing, so it leaves out the energy to get away again afterwards. The binding energy is the free atom's and the empty sheet's, less that of the deepest minimum that counts, which needn't lie on the path. A height is over the sheet's middle plane, as that lies about the atom. The solid metal is fcc Pd.", "doubts": ["Some of these results are doubtful; see the notes after them."], "empty_sheet": {"cell": "Hf16S32", "unstrained_lattice_constant_A": 3.633, "faces_are_alike": true, "widest_straight_channel_radius_to_the_nuclei_A": 1.21, "cell_moment_muB": {"r²SCAN+rVV10": 0.0, "HSE06+rVV10": 0.0, "rev-vdW-DF2": 0.0, "RPBE": 0.0}, "highest_filled_and_lowest_empty_level_from_the_upper_vacuum_eV": {"r²SCAN+rVV10": [-6.69, -5.09], "HSE06+rVV10": [-7.04, -4.94]}}, "free_atom_moment_muB": {"r²SCAN+rVV10": 0.0, "HSE06+rVV10": 0.0, "rev-vdW-DF2": 0.0, "RPBE": 0.0}, "energies": {"barrier_from_above_eV": {"r²SCAN+rVV10": 2.85, "HSE06+rVV10": 2.98, "rev-vdW-DF2": 2.61, "RPBE": 2.74}, "binding_energy_eV": {"r²SCAN+rVV10": 3.67, "HSE06+rVV10": 3.26, "rev-vdW-DF2": 3.41, "RPBE": 2.5}, "top_over_the_free_atom_eV": {"r²SCAN+rVV10": -0.83, "HSE06+rVV10": -0.29, "rev-vdW-DF2": -0.8, "RPBE": 0.23}, "deepest_minimum_over_the_solid_metal_eV": {"r²SCAN+rVV10": 0.77}, "top_over_the_solid_metal_eV": {"r²SCAN+rVV10": 3.61}}, "agreement": {"barrier_from_above": "The 4 functionals span 0.37 eV (13% of r²SCAN+rVV10's value), and agree on the sign.", "binding_energy": "The 4 functionals span 1.17 eV (32% of r²SCAN+rVV10's value), and agree on the sign.", "top_over_the_free_atom": "The 4 functionals span 1.06 eV (128% of r²SCAN+rVV10's value), and differ in sign."}, "rates": {"about": "log₁₀ of the passages a second of an atom at the upper landing, by Arrhenius's law with an assumed, and not calculated, attempt frequency of 10¹³ per second. It leaves out getting away on the far side, and the atom's leaving by easier ways.", "at_100_C": {"r²SCAN+rVV10": -25.5, "HSE06+rVV10": -27.2, "rev-vdW-DF2": -22.3, "RPBE": -24.0, "spread_in_decades": 5.0}, "at_400_C": {"r²SCAN+rVV10": -8.3, "HSE06+rVV10": -9.3, "rev-vdW-DF2": -6.5, "RPBE": -7.5, "spread_in_decades": 2.8}}, "landing_from_above": {"height_A": 2.05, "nearest_neighbours_A": {"S": [2.35, 2.35, 2.35], "Hf": [2.91, 2.91, 2.91]}, "guest_hirshfeld_moment_muB": 0.0, "guest_bader_charge_e": 0.03, "largest_move_of_a_sheet_atom_A": 0.19, "cell_moment_muB": {"r²SCAN+rVV10": 0.0, "HSE06+rVV10": 0.0, "rev-vdW-DF2": 0.0, "RPBE": 0.0}, "highest_filled_and_lowest_empty_level_from_the_upper_vacuum_eV": {"r²SCAN+rVV10": [-6.26, -4.9], "HSE06+rVV10": [-6.66, -4.77]}}, "top_of_the_path": {"height_A": 0.0, "nearest_neighbours_A": {"S": [2.37, 2.38], "Hf": [2.47, 2.47, 2.99, 3.0]}, "guest_hirshfeld_moment_muB": 0.0, "guest_bader_charge_e": -0.23, "sheet_bonds_opened": ["Hf–S from 2.54 to 4.13 Å", "Hf–S from 2.54 to 4.11 Å"], "largest_move_of_a_sheet_atom_A": 0.98, "cell_moment_muB": {"r²SCAN+rVV10": 0.0, "HSE06+rVV10": 0.0, "rev-vdW-DF2": 0.0, "RPBE": 0.0}, "highest_filled_and_lowest_empty_level_from_the_upper_vacuum_eV": {"r²SCAN+rVV10": [-6.33, -5.08], "HSE06+rVV10": [-6.75, -4.94]}, "energy_of_bending_the_sheet_alone_eV": 2.7}, "path": {"about": "From above to below, in r²SCAN+rVV10, without the finer mesh. Energies count from the landing from above, and the images' include the smearing's entropy.", "steps": [{"minimum_eV": 0.0, "height_A": 2.05, "nearest_neighbours_A": {"S": [2.35, 2.35, 2.35], "Hf": [2.91, 2.91, 2.91]}}, {"hop": "climbed", "top_eV": 2.54, "images_height_A": [2.05, 1.92, 1.6, 0.84, 0.0, -0.82, -1.68, -1.93, -2.05], "images_eV": [0.0, 0.48, 0.91, 1.73, 2.54, 1.75, 0.79, 0.44, 0.0], "images_cell_moment_muB": [0, 0, 0, 0, 0, 0, 0, 0, 0]}, {"minimum_eV": 0.0, "height_A": -2.05, "nearest_neighbours_A": {"S": [2.35, 2.35, 2.35], "Hf": [2.91, 2.91, 2.91]}}]}, "structures": {"about": "Cartesian positions in Å, from r²SCAN+rVV10, of the guest and of 24 of the sheet's atoms about its way.", "cell": [[14.533, 0.0, 0.0], [-7.267, 12.586, 0.0], [0.0, 0.0, 17.0]], "empty": ["Hf -0.91 1.57 0.00", "S 0.91 0.52 1.44", "S -0.91 -0.52 -1.44", "S -0.91 3.67 1.44", "S -2.72 2.62 -1.44", "Hf 0.91 -1.57 0.00", "S 2.73 -2.62 1.44", "S 0.91 -3.67 -1.44", "Hf 2.72 1.57 0.00", "S 4.54 0.53 1.44", "S 2.73 -0.52 -1.44", "Hf 0.91 4.72 0.00", "S 2.72 3.67 1.44", "S 0.91 2.62 -1.44", "Hf 4.54 -1.57 0.00", "S 4.54 2.62 -1.44", "S -4.54 -2.62 1.44", "Hf -4.54 1.57 0.00", "S -2.73 0.53 1.44", "S -4.54 -0.52 -1.44", "Hf -0.91 -4.72 0.00", "Hf -2.72 -1.57 0.00", "S -0.91 -2.62 1.44", "S -2.72 -3.67 -1.44"], "landing_from_above": ["Pd -0.91 -0.52 2.14", "Hf -0.91 1.56 0.11", "S 1.05 0.61 1.51", "S -0.91 -0.52 -1.35", "S -0.91 3.70 1.47", "S -2.68 2.61 -1.42", "Hf 0.90 -1.57 0.12", "S 2.75 -2.63 1.48", "S 0.92 -3.62 -1.42", "Hf 2.73 1.58 -0.08", "S 4.56 0.55 1.40", "S 2.69 -0.56 -1.42", "Hf 0.91 4.72 0.00", "S 2.75 3.68 1.40", "S 0.86 2.61 -1.42", "Hf 4.55 -1.57 0.00", "S 4.54 2.62 -1.50", "S -4.56 -2.63 1.48", "Hf -4.56 1.58 -0.08", "S -2.87 0.61 1.51", "S -4.51 -0.56 -1.42", "Hf -0.91 -4.73 -0.08", "Hf -2.71 -1.57 0.12", "S -0.91 -2.79 1.51", "S -2.74 -3.62 -1.42"], "top_of_the_path": ["Pd 0.00 0.01 0.00", "Hf -1.29 1.94 -0.83", "S 1.25 0.33 2.00", "S -1.24 -0.33 -1.99", "S -1.02 3.55 1.09", "S -3.15 2.93 -1.91", "Hf 1.29 -1.94 0.83", "S 3.14 -2.93 1.90", "S 1.02 -3.55 -1.09", "Hf 2.62 1.42 0.26", "S 4.65 0.52 1.59", "S 2.69 -0.75 -1.03", "Hf 0.92 4.71 -0.11", "S 2.63 3.70 1.45", "S 1.04 2.58 -1.51", "Hf 4.70 -1.60 0.20", "S 4.44 2.54 -1.32", "S -4.45 -2.54 1.32", "Hf -4.70 1.60 -0.20", "S -2.69 0.75 1.03", "S -4.65 -0.52 -1.59", "Hf -0.92 -4.71 0.11", "Hf -2.62 -1.42 -0.26", "S -1.04 -2.58 1.51", "S -2.63 -3.69 -1.45"]}, "notes_on_the_results": {"doubts": ["The finer k-mesh moved r²SCAN+rVV10's barrier from 2.55 to 2.85 eV, so it probably depends on the cell's size too."]}, "run_times": ["relaxation with r²SCAN+rVV10 in our DFT code (3 atoms): 8 s on 8 vCPUs (AMD EPYC).", "starting structures, relaxed by the learned potential PET-MAD-S 1.6 (48 atoms): 26 s on 4 vCPUs (AMD EPYC).", "r²SCAN+rVV10 relaxations in our DFT code, with searches for lower electronic states, 7 runs (48 to 49 atoms): 41 to 203 s each on 16 vCPUs (AMD EPYC, Intel Xeon).", "a search for resting places and paths, by the learned potential PET-MAD-S 1.6 (49 atoms): 478 s on 8 vCPUs (AMD EPYC).", "r²SCAN+rVV10 climbing elastic band in our DFT code, with a search for lower electronic states at its top (49 atoms): 307 s on 16 vCPUs (AMD EPYC).", "single points in our DFT code, with searches for lower electronic states, by r²SCAN+rVV10, rev-vdW-DF2, RPBE, 4 runs (1 to 49 atoms): 144 to 355 s each on 16 vCPUs (AMD EPYC, Intel Xeon).", "HSE06+rVV10 single point in our DFT code, started from r²SCAN+rVV10's, with searches for lower electronic states, 4 runs (1 to 49 atoms): 21 to 35 s each on one H200.", "single points in our DFT code, with searches for lower electronic states, by r²SCAN+rVV10 (48 atoms): 57 s on 16 vCPUs (AMD EPYC).", "r²SCAN+rVV10 relaxation of the solid metal in our DFT code (1 atoms): 17 s on 8 vCPUs (AMD EPYC)."]}